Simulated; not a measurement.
{"formula": "BeGeAsP", "space_group": "Cc", "property": "lattice thermal conductivity", "of": {"temperature_K": 600}, "method": {"name": "the phonons' Boltzmann equation with three-phonon, four-phonon and isotope scattering, and wave-like tunnelling between branches, on forces from r²SCAN", "program": "The DFT code, phono3py 4.13 and FourPhonon 1.3, with our own scripts for the force constants", "known_error": "In our test of r²SCAN near 300 K on 44 crystals that are bonded in three dimensions, it lay typically 13% above single crystals' measured values and 50% above polycrystals', and one in ten was off by a factor of 2."}, "notes": ["As and P are ordered here on sites with like surroundings, over which a real sample may mix them at random. The conductivity is the ordered model's. Scattering by disorder is left out, so the disordered alloy's may be several times lower, above all where it mixes unlike masses.", "The conductivity is a mean over directions, for the perfect lattice as it is at 0 K, whether or not that survives to this temperature.", "The force constants were fitted to the forces in 178 randomly displaced supercells, with Born charges found by perturbation theory with r²SCAN.", "The strongest bonds set the cubic forces' share, which says little of a loosely held atom.", "The carriers' medians are weighted by the heat that each mode carries, and that of the free path needn't be the product of the other two. These medians follow whichever modes still carry the heat, so more scattering can raise them.", "Branches are counted from the lowest at each wavevector.", "The phonons' mesh has 1,458 wavevectors, and a listed mode's share of the heat is that of all its equivalent wavevectors together. The modes nearest Γ also stand for the longer waves that the mesh misses, so their shares, and those of the lowest frequencies, depend on the mesh.", "The grains' walls are taken to scatter every phonon. The values by axis within one grain have the bulk crystal's tunnelling.", "Wavevectors q are in the reciprocal axes of the conventional cell. After ≡ comes the shortest equivalent one."], "values": {"conductivity_W_per_m_K": 21, "conductivity_by_axis_W_per_m_K": {"a": 21, "b": 21, "c": 22}, "principal_conductivities_W_per_m_K": [20, 21, 22], "isotopically_pure_conductivity_W_per_m_K": 22, "conductivity_in_100_nm_grains_W_per_m_K": 8.9, "conductivity_by_axis_within_one_100_nm_grain_W_per_m_K": {"a": 9.1, "b": 8.4, "c": 9.4}, "frequency_below_which_heat_is_carried_in_100_nm_grains_cm-1": {"50%": 88, "90%": 174}, "percent_of_heat_by_the_lowest_three_branches_in_100_nm_grains": 69, "lattice_thermal_diffusivity_mm2_per_s": 10, "isochoric_heat_capacity_MJ_per_m3_K": 2.11, "heat_carriers": {"median_free_path_nm": 160, "median_speed_km_per_s": 3.2, "median_lifetime_ps": 46, "percent_of_heat_capacity_that_carries_half_the_heat": 0.99}, "frequency_below_which_heat_is_carried_cm-1": {"50%": 68, "90%": 132}, "percent_of_heat_by_frequency_cm-1": {"0 to 20": 4, "20 to 40": 10, "40 to 60": 27, "60 to 80": 24, "80 to 100": 17, "100 to 120": 5, "120 to 140": 3, "140 to 160": 3, "160 to 180": 2, "over 180": 4}, "percent_of_heat_by_branch": {"1": 37, "2": 25, "3": 24, "4": 3, "5": 2, "6": 2, "7 to 24": 8}, "modes_that_carry_the_most_heat": [{"branch": 1, "at": "q = (0, 1/9, 0)", "equivalent_wavevectors": 2, "frequency_cm-1": 16, "speed_km_per_s": 3.3, "lifetime_ps": 1200, "percent_of_heat": 3.7}, {"branch": 3, "at": "q = (0, 0, 1/9)", "equivalent_wavevectors": 2, "frequency_cm-1": 41, "speed_km_per_s": 5.8, "lifetime_ps": 200, "percent_of_heat": 2.4}, {"branch": 3, "at": "q = (0, 1/9, 1/9)", "equivalent_wavevectors": 4, "frequency_cm-1": 54, "speed_km_per_s": 6.2, "lifetime_ps": 83, "percent_of_heat": 1.8}, {"branch": 3, "at": "q = (1/9, 1/9, 0)", "equivalent_wavevectors": 4, "frequency_cm-1": 48, "speed_km_per_s": 5.9, "lifetime_ps": 86, "percent_of_heat": 1.7}, {"branch": 3, "at": "q = (1/9, 1/9, −1/9)", "equivalent_wavevectors": 4, "frequency_cm-1": 49, "speed_km_per_s": 6.0, "lifetime_ps": 75, "percent_of_heat": 1.6}, {"branch": 3, "at": "q = (1/9, 0, −1/9)", "equivalent_wavevectors": 2, "frequency_cm-1": 40, "speed_km_per_s": 6.5, "lifetime_ps": 89, "percent_of_heat": 1.3}, {"branch": 1, "at": "q = (1/9, 0, −1/9)", "equivalent_wavevectors": 2, "frequency_cm-1": 22, "speed_km_per_s": 3.5, "lifetime_ps": 220, "percent_of_heat": 1.0}, {"branch": 1, "at": "q = (1/9, 0, 0)", "equivalent_wavevectors": 2, "frequency_cm-1": 22, "speed_km_per_s": 3.5, "lifetime_ps": 220, "percent_of_heat": 1.0}], "heat_capacity_weighted_anharmonic_linewidth_percent_of_frequency": 0.82, "cubic_forces_at_classical_thermal_displacements_percent_of_harmonic": 20, "four_phonon_percent_of_heat_carrying_phonons_scattering": 11, "tunnelling_percent_of_conductivity": 0}, "structure": {"cell": {"a": 7.485, "b": 7.485, "c": 6.491, "beta": 125.17}, "sites": [["Be", "4a", 0, 0.1336, 0], ["Ge", "4a", 0.0134, 0.3802, 0.5], ["As", "4a", 0.1179, 0.1106, 0.7502], ["P", "4a", 0.1448, 0.3625, 0.2499]], "relaxed_in": "r²SCAN", "starting_structure": "a calculated one from the Open Quantum Materials Database"}, "ground_state": {"method": "r²SCAN", "program": "dft", "energy_above_hull_meV_per_atom": 3, "magnetic_order": "none"}, "notes_on_the_results": {"notes": ["The direction of the lowest principal value lies 1° from the normal to b and c.", "The conductivity would be 13% higher without four-phonon scattering, and unchanged in the relaxation-time approximation.", "Our own correction for the longest sound waves, which phono3py's mesh samples poorly, gives 10% of the conductivity.", "By the fitted force constants, the lowest optical mode at Γ is 120 cm⁻¹, moving the atoms mostly along a, with 46% of its kinetic energy on Ge and 45% on As; and the lowest mode of the waves that double the cell, at the zone-boundary point q = (1, 0, 0) ≡ (0, 1, 0), is 86 cm⁻¹, with 50% of its kinetic energy on As and 45% on Ge.", "A separate calculation of its harmonic spectrum, by frozen waves, found no imaginary mode at its own wavevectors.", "The remaining notes are on the crystal's structure and ground state.", "At its size, the gap in r²SCAN is typically 20 to 40% too narrow, by our tests, and can be under half the real one."]}, "run_times": {"this_property": ["Drawing of randomly displaced supercells: 1 s on 4 vCPUs (Intel Xeon).", "r²SCAN single point, 141 runs: from 6 s (24 atoms, 12 k-points) to 57 s (32 atoms, 12 k-points) on 4 vCPUs, summing to 46 min.", "r²SCAN single point, 41 runs: from 6 s (32 atoms, 18 k-points) to 22 s (40 atoms, 12 k-points) on 16 vCPUs, summing to 6.8 min.", "r²SCAN DFPT permittivity and Born charges with their ground state (8 atoms, 147 k-points, 686-point k-mesh for the density and further k-points of its own for the field's response): 2.1 min on 4 vCPUs (AMD EPYC 9R45).", "phono3py and FourPhonon, phonon Boltzmann transport with three-phonon scattering and randomly sampled four-phonon processes, after a fit of force constants to given forces (8 atoms, 1,458 three-phonon q-points): 4.4 min on 16 vCPUs (Intel Xeon).", "Together these used 6.2 vCPU-hours."]}}